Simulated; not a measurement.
{"formula": "ScAsS3", "space_group": "Pnma", "property": "point defect", "of": {"defect": "Sc on As's site"}, "method": {"name": "DD-RSH-CAM supercell at one k-point, with the atoms held where r²SCAN+rVV10 left them after a search in PBEsol, and corrected for its size", "program": "VASP 6.6.1, with our DFT code for the band gap and the permittivities, and pydefect 0.10.1 for the correction"}, "notes": ["Charges from +2 to −2 were calculated, in a supercell of 60 atoms whose images lie 9.5 Å apart. There, at one mean-value k-point, away from Γ, VASP relaxed 17 defect structures with PBEsol, and then, with r²SCAN+rVV10, the best at each charge that the defect held. A relaxation stops, often at its first step in the second functional, once it is predicted to gain under 4 meV more in the first or 8 meV in the second, and that gain is counted. One that runs out of steps may have up to 50 meV left. The size correction (after Kumagai and Oba) uses a static permittivity of 14 to 21 by axis.", "Where Sc has a partly filled d or f shell, its levels are less sure, since its structures and spins come from semilocal functionals, and a hybrid too can misplace such a shell.", "An electron that might trap itself beside it wasn't sought. This Sc has no valence electron left to give once the defect's charge is 0, so at +2 the further holes are on the host's atoms. Only the nearest neighbours are listed, so longer bonds may be left out."], "caution": "Some of these results are doubtful; see the notes after them.", "structure": {"cell": {"a": 9.532, "b": 3.614, "c": 12.889}, "sites": [["Sc", "4c", 0.1503, 0.25, 0.0364], ["As", "4c", 0.0607, 0.25, 0.639], ["S", "4c", 0.1624, 0.25, 0.478], ["S", "4c", 0.304, 0.25, 0.2062], ["S", "4c", 0.4926, 0.25, 0.6183]], "relaxed_in": "r²SCAN+rVV10", "starting_structure": "a calculated one from the Alexandria database"}, "values": {"host_band_gap_eV": 1.81, "stable_charges": null, "transition_levels": [{"charges": "+2/0", "above_valence_band_eV": null, "below_conduction_band_eV": null}]}, "ground_state": {"method": "r²SCAN+rVV10", "program": "our DFT code", "energy_above_hull_meV_per_atom": 48, "magnetic_order": "none"}, "notes_on_the_results": {"notes": ["VASP then ran DD-RSH-CAM on two of the defect's structures and on the perfect cell, with the atoms held. Those are the states that were stable in r²SCAN or might become so, with any other spin that lay lowest in PBEsol but that neither of the two could hold, and the hybrid hasn't tested any other charge. The valence-band top is the perfect cell's highest level, moved by r²SCAN's step from its k-point to the true top, and the gap of 1.8 eV is DD-RSH-CAM's by our DFT code. DD-RSH-CAM's share of exact exchange falls from 100% at short range to 13% at long range, which is the inverse of the crystal's electronic permittivity, and is half way between at 0.4 Å.", "As the Fermi level rises through the gap, the defect's charge seems to go from +2 to 0. (+2/0) isn't settled: at a charge of +1, its electron might trap itself in so polar a crystal, and no distortion that would trap it was calculated. Whatever that state's energy, the charges +2 and 0 cross 0.18 eV above the valence-band top and 1.63 eV below the conduction-band bottom. The charge of 0 may not be stable at all, since the state at a charge of +1 may lie lower. No negative state was found to be stable in the gap.", "Counting from the valence-band top, the study from r²SCAN+rVV10's energies, in HSE06's gap of 1.6 eV, has no level in the gap.", "At a charge of 0, it has 6 S at 2.50 to 2.86 Å, where As had 3 S at 2.29 to 2.38 Å, and lies 0.3 Å off the site. At a charge of +2, it has 5 S at 2.52 to 2.71 Å, where As had 3 S at 2.29 to 2.38 Å, and lies 1.1 Å off the site, and 2 S atoms have moved 0.7 to 0.8 Å towards the defect's site, and two S have formed a bond of 2.11 Å.", "The remaining notes are on the crystal's structure and ground state.", "At its size, the gap in r²SCAN+rVV10 is typically 20 to 40% too narrow, by our tests, and can be under half the real one."], "on_the_method": {"known_error": "This sort of defect wasn't checked systematically, but donors' levels deeper than 0.1 eV were 0.4 eV from measured ones on average, and anion vacancies' 0.2 eV."}}, "run_times": {"this_property": ["Our DFT code, r²SCAN DFPT permittivity and Born charges with their ground state (20 atoms, 60 k-points, further k-points of its own for the field's response): 1.7 min on 16 vCPUs (AMD EPYC).", "Our DFT code, RPA@r²SCAN dielectric matrix at one q-point with its ground state (20 atoms, 3 k-points, 1,852 empty bands, 150 eV screening cutoff): 75 s on 16 vCPUs (AMD EPYC).", "Our DFT code, DD-RSH-CAM single point (20 atoms, 48 k-points): 2.1 min on 32 vCPUs (AMD EPYC).", "Our DFT code, DD-RSH-CAM's screened stand-in single point with band energies (20 atoms, 48 k-points, bands at 2 k-points): 2.0 min on 32 vCPUs (AMD EPYC).", "Our DFT code, r²SCAN single point, 2 runs (20 atoms): 14 s (20 k-points) and 29 s (84 k-points) on 4 vCPUs (AMD EPYC).", "Our DFT code, r²SCAN single point with band energies (20 atoms, 20 k-points, bands at 66 k-points): 11 s on 16 vCPUs (AMD EPYC).", "Our DFT code, r²SCAN single point with band energies, 5 runs (20 atoms): from 13 s (20 k-points, bands at 5 k-points) to 19 s (20 k-points, bands at 14 k-points) on 4 vCPUs (AMD EPYC), summing to 83 s.", "Our DFT code, HSE06 single point with band energies (20 atoms, 48 k-points, bands at 2 k-points): 2.0 min on 32 vCPUs (AMD EPYC).", "Our DFT code, r²SCAN DFPT Γ-point phonons, permittivity and Born charges with their ground state (20 atoms, 60 k-points, further k-points of its own for the field's response): 2.6 min on 16 vCPUs (AMD EPYC).", "pydefect, finite-size charge corrections, 18 runs: 2 to 4 s each on 4 vCPUs, summing to 41 s.", "Its runs, timed or not, include those on the perfect crystal, and the semilocal search for the defect's structures."]}}